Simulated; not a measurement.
{"formula": "NpH2Br8", "space_group": "C2/m", "property": "effective masses", "method": {"name": "r²SCAN+rVV10 without spin–orbit coupling or phonons, as the bare bands' conductivity masses, averaged over each edge's carriers at 300 K", "program": "The DFT code and BoltzTraP2 26.3.1", "known_error": "We have no test on magnets or on crystals of molecules or on bands as narrow as its electrons', whose masses depend strongly on the functional, and whose real carriers often hop as small polarons."}, "notes": ["A carrier's mass is the harmonic mean over directions.", "The distance to the next band is the least at one k-point, among the states within 0.1 eV of the edge.", "The masses are averaged over magnetic domains.", "The moments are held in their order, which a real crystal may have lost at 300 K. Another order, even of nearly the same energy, can halve or double a heavy mass.", "Values are capped at 50 mₑ. A heavier mass is only rough, and the interpolation's noise can make it far too light.", "In reality an actinide's 5f bands are much changed by spin–orbit coupling and by correlation, which are left out, so the figures for any edge that is made of them are only a rough guide.", "The remaining notes are on the crystal's structure and ground state.", "A partly filled 5f shell has several states in r²SCAN, and a calculation can end in one that is up to 0.1 eV per atom above the lowest, with another gap and another ranking of the magnetic orders.", "The ground state's moments on neptunium are the spins alone, without the orbital moments that spin–orbit coupling brings. The real moments on neptunium, and their order, may be quite different, or they may vanish.", "r²SCAN puts the filled 5f levels of neptunium too high and the empty ones too low, so the real gap may be much wider than r²SCAN's, as it was by 1.5 to 2 eV in our tests of three dioxides.", "r²SCAN+rVV10 can choose the wrong magnetic order, or give one to a crystal that really has none."], "caution": "The crystal's structure or ground state is in some doubt; see the notes after the results.", "structure": {"cell": {"a": 13.36, "b": 7.797, "c": 6.321, "beta": 89.69}, "sites": [["Np", "2a", 0, 0, 0], ["H", "4i", 0.2374, 0, 0.2989], ["Br", "4i", 0.1625, 0, 0.769], ["Br", "4i", 0.3442, 0, 0.2903], ["Br", "8j", 0.0784, 0.2373, 0.2413]], "relaxed_in": "r²SCAN+rVV10", "starting_structure": "a calculated one from the Open Quantum Materials Database"}, "values": {"electron_mass_mₑ": 5.6, "electron_masses_by_direction_mₑ": {"along a": 2.6, "along b": 7.1, "along c": "over 50"}, "electron_density_of_states_mass_mₑ": 8.4, "effective_density_of_conduction_states_at_300_K_per_cm3": 6.1e+20, "distance_to_the_next_conduction_band_of_its_spin_eV": 0.0, "hole_mass_mₑ": 2.3, "hole_masses_by_direction_mₑ": {"along b": 0.98, "at 6° from a": 3.8, "at 6° from the normal to the ab plane": 33}, "hole_density_of_states_mass_mₑ": 5.1, "effective_density_of_valence_states_at_300_K_per_cm3": 2.9e+20, "distance_to_the_next_valence_band_of_its_spin_eV": 0.04}, "ground_state": {"method": "r²SCAN+rVV10", "program": "dft", "energy_above_hull_meV_per_atom": 46, "magnetic_order": "antiferromagnetic"}, "notes_on_the_results": {"notes": ["Electrons: 2.61 mₑ along a, 7.12 along b and 81 along c, with a harmonic mean of 5.60. Their density-of-states mass, with all bands and valleys, is 8.43 mₑ. At the edge's own wavevector, the next band of its spin lies 0.11 eV higher. Among the states within 0.1 eV of the edge, that vertical distance falls to zero.", "The magnetic cell is twice as large as the crystal's primitive cell. That folds the bands, so the next band can be the same one, brought from another wavevector.", "The remaining notes are on the crystal's structure and ground state.", "The crystal's relaxation moved far from the starting structure."]}, "run_times": {"this_property": ["r²SCAN+rVV10 single point with band energies, 6 runs (22 atoms, 64 k-points, spin-polarised): from 92 s (bands at 1 k-point) to 6.3 min (bands at 320 k-points) on 16 vCPUs (Intel Xeon), summing to 24 min.", "BoltzTraP2, band interpolation and Boltzmann transport (22 atoms, 42 bands, 589 irreducible k-points): 15 s on 4 vCPUs (AMD EPYC).", "Together these used 6.5 vCPU-hours."]}}